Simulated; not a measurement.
{"formula": "Sc3In3ZrSe8", "space_group": "R-3m", "property": "point defect", "of": {"defect": "Tm on In's site"}, "method": {"name": "HSE06 supercell at one k-point, with the atoms held where r²SCAN+rVV10 left them after a search in PBEsol, and corrected for its size, with the 4f electrons of Tm held in the core, as many as Tm³⁺ has", "program": "VASP 6.6.1, with our DFT code for the band gap and the permittivities, and pydefect 0.10.1 for the correction", "known_error": "This sort of defect wasn't checked systematically, but donors' levels deeper than 0.1 eV were 0.3 eV from measured ones on average, and anion vacancies' 0.5 eV; any level at which the 4f shell of Tm gains or loses an electron is missing, and so is any charge that needs one; those tests had no host whose gap r²SCAN closes."}, "notes": ["Charges from +2 to 0 were calculated, in a supercell of 60 atoms whose images lie 11.7 Å apart. There, at one mean-value k-point, away from Γ, VASP relaxed ten defect structures with PBEsol, and then, with r²SCAN+rVV10, the best at each charge that the defect held. A relaxation stops, often at its first step in the second functional, once it is predicted to gain under 4 meV more in the first or 8 meV in the second, and that gain is counted. One that runs out of steps may have up to 50 meV left. The size correction (after Kumagai and Oba) uses a static permittivity of 26 to 39 by axis, from our DFT code's perturbation theory with r²SCAN. That functional gives this crystal next to no gap, so the permittivity is a rough one, from a coarse k-mesh that avoids the points of high symmetry, and with the response to a field in HSE06.", "Only the nearest neighbours are listed, so longer bonds may be left out."], "caution": "Some of these results are doubtful; see the notes after them.", "values": {"host_band_gap_eV": 0.29, "further_charges_may_be_stable": true}, "structure": {"cell": {"a": 7.719, "c": 22.773}, "sites": [["Sc", "9d", 0.5, 0, 0.5], ["In", "9e", 0.5, 0, 0], ["Zr", "3b", 0, 0, 0.5], ["Se", "6c", 0, 0, 0.2335], ["Se", "18h", 0.1662, 0.8338, 0.568]], "relaxed_in": "r²SCAN+rVV10", "starting_structure": "a calculated one from the Alexandria database"}, "ground_state": {"method": "r²SCAN+rVV10", "program": "our DFT code", "energy_above_hull_meV_per_atom": 26, "magnetic_order": "none"}, "notes_on_the_results": {"notes": ["VASP then ran HSE06 on three of the defect's structures and on the perfect cell, with the atoms held. Those are the states that were stable in r²SCAN or might become so, and the hybrid hasn't tested any other charge. The valence-band top is the perfect cell's highest level, moved by r²SCAN's step from its k-point to the true top, and the gap of 0.3 eV is HSE06's by our DFT code.", "A carrier that is widely spread in r²SCAN isn't shown to be localised in the hybrid. In so small a cell its exchange with itself and the size correction then make its level too deep, so that isn't settled.", "As the Fermi level rises through the gap, the defect's charge goes from +2 to +1, then 0. (+2/+1) isn't settled, and came out 0.09 eV above the valence-band top and 0.20 eV below the conduction-band bottom. (+1/0) isn't settled: at a charge of 0, a further electron may well be held like the one before it, but this method can't show by how much. It isn't known whether the defect can turn negative.", "Counting from the valence-band top, the study from r²SCAN+rVV10's energies, in the same gap, has (+2/+1) at 0.12 eV; (+1/0) not settled.", "At a charge of +2, it has 6 Se at 2.91 to 2.96 Å, where In had 6 Se at 3.17 Å. At a charge of +1, with one unpaired electron and 69% of the atoms' spin on two Zr and one Sc, it has 6 Se at 2.91 to 2.94 Å, where In had 6 Se at 3.17 Å.", "The 4f electrons of Tm are held in the core, so any band edge, level or trapping that they would bring is left out. That near the valence-band top, and at so high a charge, (+2/+1) may not lie in the gap at all, given the error of the correction for the cell's size.", "These further numbers aren't settled. By HSE06's own states, at +2, +1 and 0, (+1/0) lies 0.14 eV inside the conduction band. The energy of so spread an electron depends on the cell. At its one k-point, the perfect crystal's lowest empty level lies 0.32 eV above the conduction-band bottom, and the electron gains up to 0.08 eV by exchange with itself.", "In r²SCAN+rVV10 the crystal's bands meet or nearly do, so its step to the valence-band top is rough.", "The remaining notes are on the crystal's structure and ground state.", "The ground state's bands, in r²SCAN+rVV10, touch or overlap only slightly, and that functional can close a real gap."]}, "run_times": {"this_property": ["Our DFT code, r²SCAN single point, 2 runs (15 atoms): 10 s (25 k-points) and 17 s (100 k-points) on 4 vCPUs (AMD EPYC).", "Our DFT code, r²SCAN single point (15 atoms, 245 k-points): 9 s on 16 vCPUs (AMD EPYC).", "Our DFT code, r²SCAN single point with band energies, 2 runs (15 atoms, 4×4×4 k-mesh): 11 s (bands at 51 k-points) and 30 s (bands at 249 k-points) on 16 vCPUs (AMD EPYC).", "Our DFT code, r²SCAN single point with band energies, 2 runs (15 atoms, 4×4×4 k-mesh): 16 s (bands at 7 k-points) and 23 s (bands at 17 k-points) on 4 vCPUs (AMD EPYC).", "Our DFT code, HSE06 single point with band energies, 2 runs (15 atoms, 50 k-points): 2.0 min (bands at 1 k-point) and 4.1 min (bands at 3 k-points) on 16 vCPUs.", "Our DFT code, r²SCAN single point with band energies (15 atoms, 4×4×4 k-mesh, bands at 4 k-points): 20 s on 4 vCPUs (Intel Xeon).", "Our DFT code, r²SCAN DFPT permittivity and Born charges with their ground state (15 atoms, 25 k-points): 6.4 min on 16 vCPUs (Intel Xeon).", "Our DFT code, HSE06 DFPT permittivity and Born charges with their ground state (15 atoms, 25 k-points): 63 min on 32 vCPUs (Intel Xeon).", "Our DFT code, r²SCAN DFPT Γ-point phonons with their ground state (15 atoms, 25 k-points): 32 min on 16 vCPUs (Intel Xeon).", "pydefect, finite-size charge corrections, 11 runs: 2 to 3 s each on 4 vCPUs, summing to 24 s.", "Its runs, timed or not, include those on the perfect crystal, and the semilocal search for the defect's structures."]}}